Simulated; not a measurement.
{"formula": "Mo", "space_group": "Im-3m", "property": "relaxed structure and ground state", "method": {"name": "r²SCAN", "program": "VASP 6.6.1", "in_general": "The crystal is relaxed with density functional theory in VASP, a plane-wave PAW code, using r²SCAN, a meta-GGA functional, with spin. DFT starts from a learned potential's guess (PET-MAD or PET-OMat) where that lies near the starting structure, and from the starting structure too where the guess goes far. A few collinear magnetic orders are tried wherever a moment survives, and the relaxation keeps the starting symmetry unless such an order lowers it. All this is at 0 K, for perfectly ordered crystals, without zero-point energy, spin–orbit coupling, a Hubbard U or long-range dispersion forces. VASP gives the energies, forces and stresses, and our own optimiser moves the atoms and the cell, with the stress corrected for the finite cutoff."}, "values": {"volume_Å3_per_atom": 15.65, "density_g_per_cm3": 10.18, "formation_energy_eV_per_atom": -0.004, "cohesive_energy_eV_per_atom": 5.62, "band_gap_eV": 0.0, "magnetic_order": "none"}, "structure": {"cell": {"a": 3.151}, "sites": [["Mo", "2a", 0, 0, 0]], "relaxed_in": "r²SCAN", "starting_structure": "a measured one from the Crystallography Open Database", "before_relaxation": {"space_group": "Im-3m", "cell": {"a": 3.146}, "sites": [["Mo", "2a", 0, 0, 0]]}}, "measured": ["Measured at an unlisted temperature: a = 3.146 Å (Bernuy-Lopez et al., Chemistry of Materials, 2007; COD 4001313). The relaxed volume is 0.5% larger."], "notes_on_the_results": {"notes": ["Relaxed Mo: space group Im-3m, 1 atom in the primitive cell, 15.65 Å³ per atom, 10.18 g/cm³", "Neighbours: Mo has 14 Mo (8 at 2.73 and 6 at 3.15 Å).", "Formation energy: −0.004 eV per atom, from bcc Mo (space group Im-3m).", "Magnetism: no moments. No lower state came from starting with parallel spins.", "Band gap (r²SCAN): none, so it is a metal. The density of states at the Fermi level, averaged over about 0.1 eV, is 0.55 per eV per atom."]}, "run_times": {"this_calculation": ["VASP, r²SCAN single point, 3 runs (1 atom, light settings): from 19 s (14×14×14 k-mesh) to 33 s (14×14×14 k-mesh, spin-polarised) on 4 vCPUs, summing to 74 s.", "The learned potential PET-OMat, finite-difference Hessian to precondition DFT's relaxation, 2 runs (1 atom): 8 to 9 s each on 4 vCPUs (Intel Xeon).", "VASP, r²SCAN relaxation, 2 runs (1 atom, 2 steps): 34 s (19×19×19 k-mesh) and 35 s (15×15×15 k-mesh) on 4 vCPUs.", "VASP, r²SCAN single point with band energies (1 atom, 14×14×14 k-mesh, bands at 232 k-points): 21 s on 4 vCPUs (AMD EPYC).", "Together these used 12 vCPU-minutes."]}}